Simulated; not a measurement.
{"formula": "VIrPt2", "space_group": "P4/mmm", "property": "magnetocrystalline anisotropy and orbital moments", "method": {"name": "r²SCAN with spin–orbit coupling, in the projected form, by second variation, summed by tetrahedra", "program": "dft", "known_error": "On 20 ferromagnetic metals in our tests, given their measured structures and orders, it had the measured easy direction for 16 and the anisotropy constant within a factor of two for 10, but another order can reverse its sign. r²SCAN has no unique form for spins that can tilt. On 60 random magnets with small cells, in the DFT code but with smearing, older PAW data and coarser k-meshes, the spin–orbit part in its multicollinear form, which we trust less, differed from the projected form's by a median of 21%, and had the other sign for 6. In the projected form, second variation came within 10% of self-consistent runs for 56 of the 58 of those that had both."}, "notes": ["The anisotropy is for 0 K, and includes the dipolar energy. We haven't tested the orbital moments against measurements.", "The remaining notes are on the crystal's structure and ground state.", "r²SCAN can give a metal moments that are too large, or that the real one lacks, and can choose the wrong order."], "caution": "Some of these results are doubtful; see the notes after them.", "structure": {"cell": {"a": 3.83, "c": 3.933}, "sites": [["V", "1a", 0, 0, 0], ["Ir", "1c", 0.5, 0.5, 0], ["Pt", "2e", 0, 0.5, 0.5]], "relaxed_in": "r²SCAN", "starting_structure": "a calculated one from the Alexandria database"}, "values": {"anisotropy_constant_MJ_per_m3": 1.6, "anisotropy_energy_meV_per_magnetic_atom": 0.58, "easy_axis": "c", "direction_is_clear_of_the_k_point_error": true, "spin_magnetisation_T": 0.18, "orbital_moments_μB": {"spins along c": {"V": -0.022, "Ir": 0.089, "Pt": 0.038}, "spins along a": {"V": 0.02, "Ir": 0.079, "Pt": 0.032}}}, "ground_state": {"method": "r²SCAN", "program": "dft", "energy_above_hull_meV_per_atom": 60, "magnetic_order": "ferromagnetic"}, "notes_on_the_results": {"notes": ["Spin–orbit coupling is added to the collinear state by second variation. In r²SCAN the spin moments within atomic spheres are V 1.36, Ir −0.32, Pt −0.12 μB. The magnetic atoms are taken to be those of V.", "The easy axis is c. Spins at right angles to it, along a, cost 0.58 meV per magnetic atom more, so K = 1.60 MJ/m³, to within about 0.14 from the k-points and how they are summed.", "In meV per magnetic atom, the energy along a less that along c is made of +0.48 from spin–orbit coupling in second variation with smearing, +0.10 from removing the smearing and +0.00 from the dipolar fields between the atoms (without a sample's shape). Half the change in each element's spin–orbit energy is V +0.10, Ir +1.83, Pt −1.42. That splits what two elements cause together equally between them, and would add up to the first part if second order were exact.", "Orbital moments are means over a site's atoms, projected on orthogonalised (Löwdin) atomic orbitals, in second variation, and positive where parallel to the atom's spin.", "The anisotropy field 2|K|/M would be 22.3 T and the hardness 7.87, but no field, magnetic hardness or energy product is given as a value where μ₀M is under 0.2 T.", "The elements' parts nearly cancel, so second variation may be far off a self-consistent result.", "The dipolar part is summed over the spin density of the run without spin–orbit coupling. It leaves out each atom's field on itself, taking an atom to be all the points that lie nearest to it.", "In its projected form, r²SCAN sees the spin density only along the direction that is being tested, so a tilt of the spins away from that direction has no exchange field.", "The finest k-mesh has 18,522 points. The directions' energies are summed on it by tetrahedra, which have no smearing but converge more slowly with the k-mesh. The density, the spin and orbital moments and the elements' shares have a Gaussian smearing of 0.1 eV. The PAW data and the cutoff, of 627 eV, are the defaults of the DFT code."]}, "run_times": {"this_property": ["r²SCAN single point (4 atoms, 686 k-points, spin-polarised): 13 s on 4 vCPUs (Intel Xeon).", "NumPy and SciPy, dipolar sum over the spin density: 2 s on 4 vCPUs (Intel Xeon).", "r²SCAN single point with force-theorem magnetic anisotropy, continued from the converged state, 2 runs (4 atoms, 686 k-points, spin-polarised): 93 s (5,488-point k-mesh for the non-self-consistent bands) and 3.1 min (18,522-point k-mesh for the non-self-consistent bands) on 4 vCPUs (Intel Xeon).", "Together these used 19 vCPU-minutes."]}}